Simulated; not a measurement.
{"series": "CdI₂-type ZnCl₂ on one layer, antiparallel, on a common lattice", "what_changes": "the lower layer", "about": "These values are gathered from the members' own records, and the series may have further members that aren't given here. A pair of members is compared in the methods that have both. The methods disagree on it if two put it in opposite orders, each by more than any stated margin, and it's otherwise too close to tell if one is within that margin. Signs are counted likewise. A percentage is null where the mean size is within the margin. Agreement between methods doesn't show that they're right.", "quantities": [{"quantity": "the size of the change in the potential's step between the two hollow stackings, in mV", "methods_and_checks": ["Plane-wave PAW DFT in VASP, for free-standing layers with static nuclei, each in its method's own structure. Any values in HSE06 or the RPA are instead single points on the r²SCAN+rVV10 structures. Each layer's type of structure is assumed, and it may never have been made in that form. r²SCAN+rVV10's steps are 10% off measured ones in bilayers and 20% in thicker stacks, for BN and dichalcogenides. It puts MoS₂'s above those of WS₂, MoSe₂ and WSe₂, where the one study of all four puts it lowest. Barriers, binding energies and gaps weren't checked against measurements, and the one wall's width that was is 51% too large. "], "members": [{"member": "CdI₂-type ZnCl₂", "note": "Its own record lists a doubt.", "r²SCAN+rVV10": 5.0, "LDA": 3.1, "HSE06-D3(BJ)": 5.2}, {"member": "GaS", "r²SCAN+rVV10": 11.5, "LDA": 17.7, "HSE06-D3(BJ)": 9.9}, {"member": "H-MoTe₂", "r²SCAN+rVV10": 15.7, "LDA": 2.5, "HSE06-D3(BJ)": 16.8}, {"member": "HfS₂", "r²SCAN+rVV10": 24.3, "LDA": 65.3, "HSE06-D3(BJ)": 15.9}, {"member": "PtS₂", "note": "Its own record lists a doubt.", "r²SCAN+rVV10": 59.4, "LDA": 106.2, "HSE06-D3(BJ)": 48.8}], "agreement": {"margin": 1.0, "all methods": {"on_each_member's_sign": {"agree": 5, "disagree": 0}, "on_each_pair's_order": {"agree": 7, "disagree": 1, "too_close_to_tell": 2}}, "LDA against r²SCAN+rVV10": {"on_each_member's_sign": {"agree": 5, "disagree": 0}, "on_each_pair's_order": {"agree": 8, "disagree": 1, "too_close_to_tell": 1}, "mean_difference": 15.8, "mean_absolute_difference_as_percent_of_the_mean_size": 94.1, "mean_absolute_difference_in_changes_between_members_as_percent_of_their_mean_size": 134.0}, "HSE06-D3(BJ) against r²SCAN+rVV10": {"on_each_member's_sign": {"agree": 5, "disagree": 0}, "on_each_pair's_order": {"agree": 9, "disagree": 0, "too_close_to_tell": 1}, "mean_difference": -3.86, "mean_absolute_difference_as_percent_of_the_mean_size": 18.9, "mean_absolute_difference_in_changes_between_members_as_percent_of_their_mean_size": 26.3}}}, {"quantity": "the barrier to sliding out of the lower hollow, in meV per cell"}, {"quantity": "the binding energy, in meV/Å²"}, {"quantity": "the spacing in the lower hollow, in Å", "methods_and_checks": ["Plane-wave PAW DFT in VASP, for free-standing layers with static nuclei, each in its method's own structure. Any values in HSE06 or the RPA are instead single points on the r²SCAN+rVV10 structures. Each layer's type of structure is assumed, and it may never have been made in that form. r²SCAN+rVV10's steps are 10% off measured ones in bilayers and 20% in thicker stacks, for BN and dichalcogenides. It puts MoS₂'s above those of WS₂, MoSe₂ and WSe₂, where the one study of all four puts it lowest. Barriers, binding energies and gaps weren't checked against measurements, and the one wall's width that was is 51% too large. "], "members": [{"member": "CdI₂-type ZnCl₂", "note": "Its own record lists a doubt.", "r²SCAN+rVV10": 3.094, "LDA": 2.993}, {"member": "GaS", "r²SCAN+rVV10": 3.168, "LDA": 3.031}, {"member": "H-MoTe₂", "r²SCAN+rVV10": 3.429, "LDA": 3.273}, {"member": "HfS₂", "r²SCAN+rVV10": 3.07, "LDA": 2.907}, {"member": "PtS₂", "note": "Its own record lists a doubt.", "r²SCAN+rVV10": 3.115, "LDA": 2.959}], "agreement": {"margin": 0.005, "all methods": {"on_each_member's_sign": {"agree": 5, "disagree": 0}, "on_each_pair's_order": {"agree": 8, "disagree": 2}}, "LDA against r²SCAN+rVV10": {"on_each_member's_sign": {"agree": 5, "disagree": 0}, "on_each_pair's_order": {"agree": 9, "disagree": 1}, "mean_difference": -0.143, "mean_absolute_difference_as_percent_of_the_mean_size": 4.5, "mean_absolute_difference_in_changes_between_members_as_percent_of_their_mean_size": 18.1}}}, {"quantity": "the gap in the hollow that is lower in r²SCAN+rVV10, in eV", "methods_and_checks": ["Plane-wave PAW DFT in VASP, for free-standing layers with static nuclei, each in its method's own structure. Any values in HSE06 or the RPA are instead single points on the r²SCAN+rVV10 structures. Each layer's type of structure is assumed, and it may never have been made in that form. r²SCAN+rVV10's steps are 10% off measured ones in bilayers and 20% in thicker stacks, for BN and dichalcogenides. It puts MoS₂'s above those of WS₂, MoSe₂ and WSe₂, where the one study of all four puts it lowest. Barriers, binding energies and gaps weren't checked against measurements, and the one wall's width that was is 51% too large. "], "members": [{"member": "CdI₂-type ZnCl₂", "note": "Its own record lists a doubt.", "r²SCAN+rVV10": 5.202, "LDA": 4.45, "HSE06": 6.032}, {"member": "GaS", "r²SCAN+rVV10": 2.795, "LDA": 2.469, "HSE06": 3.276}, {"member": "H-MoTe₂", "r²SCAN+rVV10": 1.199, "LDA": 1.258, "HSE06": 1.534}, {"member": "HfS₂", "r²SCAN+rVV10": 1.477, "LDA": 0.811, "HSE06": 1.946}, {"member": "PtS₂", "note": "Its own record lists a doubt.", "r²SCAN+rVV10": 2.014, "LDA": 1.748, "HSE06": 2.681}], "agreement": {"margin": 0.02, "all methods": {"on_each_member's_sign": {"agree": 5, "disagree": 0}, "on_each_pair's_order": {"agree": 9, "disagree": 1}}, "LDA against r²SCAN+rVV10": {"on_each_member's_sign": {"agree": 5, "disagree": 0}, "on_each_pair's_order": {"agree": 9, "disagree": 1}, "mean_difference": -0.39, "mean_absolute_difference_as_percent_of_the_mean_size": 16.3, "mean_absolute_difference_in_changes_between_members_as_percent_of_their_mean_size": 21.7}, "HSE06 against r²SCAN+rVV10": {"on_each_member's_sign": {"agree": 5, "disagree": 0}, "on_each_pair's_order": {"agree": 10, "disagree": 0}, "mean_difference": 0.556, "mean_absolute_difference_as_percent_of_the_mean_size": 21.9, "mean_absolute_difference_in_changes_between_members_as_percent_of_their_mean_size": 12.7}}}]}